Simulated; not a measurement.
{"formula": "CaLaY2As4", "space_group": "P2/m", "property": "electric field gradients and quadrupole couplings", "method": {"name": "r²SCAN+rVV10", "program": "dft", "known_error": "In our tests on 74 crystals, 83 quadrupole couplings of various elements lay typically 10% from the measured ones, and within 25% four times in five, though small ones can be far off."}, "notes": ["The gradients are for atoms at rest. Vzz is the tensor's principal value of largest size. A coupling is the size of eQVzz/h, for the isotope's tabulated quadrupole moment Q (Stone, IAEA, INDC(NDS)-0833, 2021). A site's number counts its element's sites in the structure's order."], "caution": "Some of these results are doubtful; see the notes after them.", "values": {"sites": {"Ca": {"Vzz_1e21_V_per_m2": 0.09, "asymmetry": 0.2, "isotope": "43Ca", "quadrupole_coupling_size_MHz": 0.086, "highest_NQR_line_MHz": 0.018}, "La": {"Vzz_1e21_V_per_m2": 1.19, "asymmetry": 0.77, "isotope": "139La", "quadrupole_coupling_size_MHz": 5.95, "highest_NQR_line_MHz": 1.2}, "Y1": {"Vzz_1e21_V_per_m2": 0.21, "asymmetry": 0.41}, "Y2": {"Vzz_1e21_V_per_m2": -0.33, "asymmetry": 0.95}, "As1": {"Vzz_1e21_V_per_m2": 1.73, "asymmetry": 0.2, "Vzz_axis": "along its bonds to Ca and Y", "isotope": "75As", "quadrupole_coupling_size_MHz": 13.0, "highest_NQR_line_MHz": 6.54}, "As2": {"Vzz_1e21_V_per_m2": -1.59, "asymmetry": 0.15, "Vzz_axis": "at 22° to its shortest bond (to Y)", "isotope": "75As", "quadrupole_coupling_size_MHz": 11.9, "highest_NQR_line_MHz": 5.99}}}, "structure": {"cell": {"a": 7.222, "b": 4.197, "c": 7.337, "beta": 109.31}, "sites": [["Ca", "1a", 0, 0, 0], ["La", "1e", 0.5, 0.5, 0], ["Y", "1f", 0, 0.5, 0.5], ["Y", "1g", 0.5, 0, 0.5], ["As", "2m", 0.2437, 0, 0.7362], ["As", "2n", 0.2532, 0.5, 0.263]], "relaxed_in": "r²SCAN+rVV10", "starting_structure": "a calculated one from the Alexandria database"}, "ground_state": {"method": "r²SCAN+rVV10", "program": "dft", "energy_above_hull_meV_per_atom": 72, "magnetic_order": "none"}, "notes_on_the_results": {"notes": ["By Löwdin's projections, As1's p orbital along the axis of Vzz holds 1.35 electrons, and the two across it 1.33 each on average; As2's p orbital along the axis of Vzz holds 1.33 electrons, and the two across it 1.35 each on average. These counts move charge from anions to cations, so they compare only between sites with like neighbours, and to about 0.03 electron. In our tests an imbalance of under 0.2 electron followed the gradient poorly.", "At Ca, La, Y1 and Y2, a coarser mesh of k-points may change the gradient by up to a quarter, or by 0.04 × 10²¹ V/m² where it is small.", "Where the asymmetry is near 1, Vzz's sign and axis say little."]}, "run_times": {"this_property": ["r²SCAN+rVV10 single point with electric field gradients, 2 runs (8 atoms): 22 s (960 k-points) and 36 s (1,936 k-points) on 16 vCPUs (AMD EPYC).", "r²SCAN+rVV10 single point (8 atoms, 420 k-points): 18 s on 16 vCPUs (AMD EPYC).", "Together these used 20 vCPU-minutes."]}}